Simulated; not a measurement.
{"formula": "Y3Mn4Ge4", "space_group": "Immm", "property": "electric field gradients and quadrupole couplings", "method": {"name": "r²SCAN", "program": "dft", "known_error": "In our tests on 74 crystals, none a known magnet or with a U, 83 quadrupole couplings lay typically 10% from the measured ones, but small ones can be far off, and in four salts with nearly degenerate d orbitals Fe's Mössbauer splittings were mostly 1.6 to 3 times too large."}, "notes": ["The gradients are for atoms at rest. Vzz is the tensor's principal value of largest size. A coupling is the size of eQVzz/h, for the isotope's tabulated quadrupole moment Q (Stone, IAEA, INDC(NDS)-0833, 2021). A site's number counts its element's sites in the structure's order.", "The gradients are those of the magnetic state, whose order, uneven filling of the orbitals or slight distortion can give a site a gradient or an asymmetry that the structure's symmetry forbids. Where it makes a site's atoms differ, the largest is given. An NQR line leaves out the hyperfine field of that order, which would split it.", "The remaining notes are on the crystal's structure and ground state.", "r²SCAN can give a metal moments that are too large, or that the real one lacks, and can choose the wrong order.", "r²SCAN's large moments on Mn made several metals' volumes over 5% too large in our tests."], "caution": "Some of these results are doubtful; see the notes after them.", "structure": {"cell": {"a": 4.21, "b": 7.116, "c": 13.907}, "sites": [["Y", "2a", 0, 0, 0], ["Y", "4j", 0.5, 0, 0.3767], ["Mn", "8l", 0, 0.3093, 0.3254], ["Ge", "4h", 0, 0.1908, 0.5], ["Ge", "4i", 0, 0, 0.2196]], "relaxed_in": "r²SCAN", "starting_structure": "a calculated one from the Alexandria database"}, "values": {"sites": {"Y1": {"Vzz_1e21_V_per_m2": 1.92, "asymmetry": 0.09}, "Y2": {"Vzz_1e21_V_per_m2": 4.39, "asymmetry": 0.05}, "Mn": {"Vzz_1e21_V_per_m2": -2.94, "asymmetry": 0.33, "Vzz_axis": "at 56° to its shortest bond (to Ge)", "isotope": "55Mn", "quadrupole_coupling_size_MHz": 23.5, "highest_NQR_line_MHz": 6.91}, "Ge1": {"Vzz_1e21_V_per_m2": 11.5, "asymmetry": 0.1, "isotope": "73Ge", "quadrupole_coupling_size_MHz": 54.6, "highest_NQR_line_MHz": 9.09}, "Ge2": {"Vzz_1e21_V_per_m2": -3.53, "asymmetry": 0.94, "isotope": "73Ge", "quadrupole_coupling_size_MHz": 16.7, "highest_NQR_line_MHz": 2.58}}}, "ground_state": {"method": "r²SCAN", "program": "dft", "energy_above_hull_meV_per_atom": 0, "magnetic_order": "antiferromagnetic"}, "notes_on_the_results": {"notes": ["By Löwdin's projections, Mn's d orbitals hold 5.60 electrons, and dxy + dx²−y² − (dxz + dyz)/2 − dz² is −0.11, with z along the axis of Vzz. These counts move charge from anions to cations, so they compare only between sites with like neighbours, and to about 0.03 electron. A positive imbalance makes Vzz more positive, but uneven p orbitals, which aren't counted, often outweigh it.", "At Y1, Y2, Ge1 and Ge2, a coarser mesh of k-points may change the gradient by up to a quarter, or by 0.04 × 10²¹ V/m² where it is small.", "Where the asymmetry is near 1, Vzz's sign and axis say little."]}, "run_times": {"this_property": ["r²SCAN single point with electric field gradients, 2 runs (11 atoms, spin-polarised): 28 s (432 k-points) and 60 s (1,024 k-points) on 16 vCPUs (AMD EPYC).", "r²SCAN single point (11 atoms, 432 k-points, spin-polarised): 32 s on 16 vCPUs (AMD EPYC).", "Together these used 32 vCPU-minutes."]}}